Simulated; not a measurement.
{"formula": "BaAlOsO6", "space_group": "P312", "property": "Mössbauer parameters", "of": {"nucleus": "189Os"}, "method": {"name": "r²SCAN", "program": "dft", "known_error": "These runs use the DFT code's usual PAW data, as the ground state did."}, "notes": ["The parameters are for atoms at rest. Velocities are for the γ ray of 36.2 keV. The coupling is eQVzz, for the ground level's tabulated quadrupole moment Q of +860 mb (Stone, IAEA, INDC(NDS)-0833, 2021).", "The hyperfine field rests on the calculated magnetic order, leaves out its orbital and dipolar parts, which can be as large, and isn't given as a value. It has hardly been tested at this nucleus, and may be several times off.", "The isomer shift is against a source of ¹⁸⁹Ir, from the density at the nucleus by a straight line that is fitted to the measured shifts of 5 sites. So few sites, none of them in an alloy, make the known error itself unsure, and three of them are complex ions, which we calculated in salts of our own choice. We haven't compared this nucleus's calculated couplings with measured ones.", "Spin–orbit coupling is left out, which can move the gradients at and beside Os. In our tests it moved some heavy elements' by next to nothing, and Bi's in Bi₂Se₃ by over half.", "The gradients are those of the magnetic state, whose order, uneven filling of the orbitals or slight distortion can give a site a gradient or an asymmetry that the structure's symmetry forbids.", "The gradient at Os depends on how its open d shell is filled, which spin–orbit coupling, left out here, can change. In our tests on four salts of Fe with nearly degenerate d orbitals, the splittings were mostly 1.6 to 3 times too large.", "The remaining notes are on the crystal's structure and ground state.", "With spin–orbit coupling a gap in r²SCAN is usually too narrow, so it needn't be nearer the real one than the gap without.", "The magnetic orders were compared without spin–orbit coupling, which is strong on Os, and can change which is lowest.", "r²SCAN can choose the wrong magnetic order, or give one to a crystal that really has none."], "caution": "The crystal's structure or ground state is in some doubt; see the notes after the results.", "structure": {"cell": {"a": 5.092, "c": 5.672}, "sites": [["Ba", "1a", 0, 0, 0], ["Al", "1d", "1/3", "2/3", 0.5], ["Os", "1f", "2/3", "1/3", 0.5], ["O", "6l", 0.4049, 0.0021, 0.69]], "relaxed_in": "r²SCAN", "starting_structure": "a calculated one from the Alexandria database"}, "values": {"sites": {"Os": {"isomer_shift_mm_per_s": -1.87, "quadrupole_coupling_mm_per_s": -30.47, "Vzz_1e21_V_per_m2": -42.8, "asymmetry": 0.04, "Vzz_axis": "along c", "contact_hyperfine_field_T": null}}}, "ground_state": {"method": "r²SCAN", "program": "dft", "energy_above_hull_meV_per_atom": 21, "magnetic_order": "antiferromagnetic"}, "notes_on_the_results": {"notes": ["At Os the calculation gives a contact hyperfine field of size 35.2 T.", "By Löwdin's projections in the DFT code, Os's d orbitals hold 5.45 electrons, and dxy + dx²−y² − (dxz + dyz)/2 − dz² is −0.29, with z along the axis of Vzz. These counts move charge from anions to cations, so they compare only between sites with like neighbours, and to about 0.03 electron. A positive imbalance makes Vzz more positive, but uneven p orbitals, which aren't counted, often outweigh it.", "The remaining notes are on the crystal's structure and ground state.", "Without a U, the gap in r²SCAN of a compound with moments on an open d shell can be several times too narrow."]}, "run_times": {"this_property": ["r²SCAN single point with electric field gradients (18 atoms, 256 k-points, spin-polarised): 71 s on 4 vCPUs (Intel Xeon).", "r²SCAN single point (18 atoms, 256 k-points, spin-polarised): 54 s on 16 vCPUs (Intel Xeon).", "Together these used 19 vCPU-minutes."]}}